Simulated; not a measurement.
{"formula": "ZnGa2SeS3", "space_group": "P1", "property": "band gap", "method": {"name": "HSE06, without phonons or spin–orbit coupling, but for the values that name the coupling", "program": "dft", "known_error": "In our tests on 150 semiconductors to which it gave 1 to 4 eV, HSE06 missed the measured gap by 0.3 eV on average, and was up to about 1 eV too narrow in ionic ones."}, "structure": {"cell": {"a": 5.367, "b": 5.395, "c": 6.439, "alpha": 113.85, "beta": 113.92, "gamma": 90.7}, "sites": [["Zn", "1a", 0, 0, 0], ["Ga", "1a", 0.5099, 0.4934, 0.0032], ["Ga", "1a", 0.7643, 0.2554, 0.5097], ["Se", "1a", 0.3805, 0.8648, 0.2775], ["S", "1a", 0.1361, 0.1239, 0.7465], ["S", "1a", 0.6237, 0.6164, 0.7463], ["S", "1a", 0.8846, 0.3821, 0.2589]], "relaxed_in": "r²SCAN", "starting_structure": "a calculated one from the Open Quantum Materials Database"}, "values": {"band_gap_eV": 3.16, "gap_type": "direct", "valence_top_at": "Γ", "conduction_bottom_at": "Γ", "least_direct_gap_eV": 3.16, "band_gap_with_spin_orbit_eV": 3.13}, "ground_state": {"method": "r²SCAN", "program": "dft", "energy_above_hull_meV_per_atom": 4, "band_gap_eV": 2.6, "magnetic_order": "none"}, "notes_on_the_results": {"notes": ["The gap with spin–orbit coupling is HSE06's, less the 0.03 eV that the coupling takes from the gap in r²SCAN on this structure."]}, "run_times": {"this_property": ["HSE06 single point with band energies (7 atoms, 72 k-points, bands at 2 k-points): 22 s on 16 vCPUs (AMD EPYC).", "r²SCAN+SOC single point with band energies (7 atoms, 72 k-points, with a search for the band edges over many further k-points): 25 s on 16 vCPUs (AMD EPYC).", "Together these used 13 vCPU-minutes.", "Of these, the runs added for a study of the band edges with spin–orbit coupling (methods run: r²SCAN+SOC) used 6.7 vCPU-minutes.", "A calculation may also rest on runs that weren't added for it."]}}